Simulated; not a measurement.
{"formula": "Sr3Sb2", "space_group": "P-3m1", "property": "Bader charges", "method": {"name": "r²SCAN+rVV10, with Bader's analysis of the density", "program": "our DFT code", "known_error": "In our tests on over 100 crystals, our DFT code's and VASP's mean charges of an element differed by 0.01 e in the median, and by about 0.3 e at most, in perchlorates, where our DFT code's match a calculation with all the electrons."}, "notes": ["A Bader charge is not an oxidation state: in a salt it's usually smaller, and in an alloy it also counts how the atoms share the space.", "Our own script averages the atoms' charges, and gives any maximum of the density on a bond between two like atoms of a non-metal or metalloid to those atoms.", "The values leave out spin–orbit coupling.", "The remaining notes are on the crystal's structure and ground state.", "Without spin–orbit coupling, a narrow gap in r²SCAN+rVV10 of a compound of Sb, Te, Hg or Tl can be too wide as well as too narrow."], "caution": "The crystal's structure or ground state is in some doubt; see the notes after the results.", "values": {"mean_charges_e": {"Sr": 1.38, "Sb": -2.06}, "mean_basin_volumes_Å3": {"Sr": 22.9, "Sb": 61.0}}, "structure": {"cell": {"a": 5.556, "c": 7.133}, "sites": [["Sr", "1a", 0, 0, 0], ["Sr", "2d", "1/3", "2/3", 0.3134], ["Sb", "2d", "1/3", "2/3", 0.7862]], "relaxed_in": "r²SCAN+rVV10", "starting_structure": "a calculated one from the Alexandria database"}, "ground_state": {"method": "r²SCAN+rVV10", "program": "our DFT code", "energy_above_hull_meV_per_atom": 26, "magnetic_order": "none"}, "notes_on_the_results": {"notes": ["The remaining notes are on the crystal's structure and ground state.", "The crystal's relaxation began in space group C2/m with 15 atoms in the primitive cell, and ended within 0.03 Å of the higher symmetry of space group P-3m1.", "The crystal lies 26 meV per atom above another structure of this formula, one built by analogy with a form of Ca₂CdSb₂, in space group Pnma."]}, "run_times": {"this_property": ["Our DFT code, r²SCAN+rVV10 single point with Bader charges (5 atoms, 288 k-points): 16 s on 4 vCPUs (AMD EPYC)."]}}